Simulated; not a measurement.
{"formula": "SnO2", "space_group": "P4_2/mnm", "property": "point defect", "of": {"defect": "Au on Sn's site"}, "method": {"name": "DD-RSH-CAM supercell at one k-point, with the atoms relaxed from where r²SCAN left them after a search in PBEsol, and corrected for its size, with r²SCAN's changes of energy in a larger supercell of 144 atoms", "program": "VASP 6.6.1, with our DFT code for the band gap and the permittivities, and pydefect 0.10.1 for the correction", "known_error": "Only four levels of V to Ni in semiconductors were checked, which were 0.5 eV from measured ones on average and up to 1.2; those tests had no larger supercell, no relaxation in the hybrid and no 4d or 5d guest. This method failed a later check on impurities of many sorts, though it would have passed without the cases in Ge. It missed 6 of 24 measured levels, and we allowed at most a fifth. With each missed one put at a band edge, it was off by 19% of the gap on average, and a guess of mid-gap by 28%. That leaves out 82 more, which it hadn't settled or hadn't been run for. Of the 17 in hosts other than Ge it missed 3, and was off by 14%, against that guess's 25%."}, "notes": ["Charges from +1 to −3 were calculated, in a supercell of 72 atoms whose images lie 9.5 Å apart. There, at one mean-value k-point, away from Γ, VASP relaxed 20 defect structures with PBEsol, and then, with r²SCAN, the best at each charge that the defect held. A relaxation stops, often at its first step in the second functional, once it is predicted to gain under 4 meV more in the first or 8 meV in the second, and that gain is counted. One that runs out of steps may have up to 50 meV left. The size correction (after Kumagai and Oba) uses a static permittivity of 9.6 to 11.9 by axis.", "Where Au has a partly filled d or f shell, its levels are less sure, since its starting structures and spins come from semilocal functionals, and a hybrid too can misplace such a shell.", "Each charge's spin was chosen at a k-point that splits degenerate levels, and in PBEsol unless another came close there, so a higher one may be the true one. Only the nearest neighbours are listed, so longer bonds may be left out.", "In our tests on nine oxides of Zn, Cd or main-group metals, DD-RSH-CAM's gap was always wider than the measured one, by 0.7 eV on average. So this gap may be too wide, and levels may lie nearer one edge or both than is given.", "Spin–orbit coupling is left out, though it is strong in the 5d shell of Au, so any level or spin that involves that shell is less sure.", "The remaining notes are on the crystal's structure and ground state.", "The gap of an oxide of Zn, Cd, In or tetravalent Sn in r²SCAN is often half the real one."], "caution": "Some of these results are doubtful; see the notes after them.", "structure": {"cell": {"a": 4.76, "c": 3.201}, "sites": [["Sn", "2a", 0, 0, 0], ["O", "4f", 0.3059, 0.3059, 0]], "relaxed_in": "r²SCAN", "starting_structure": "a measured one from the Crystallography Open Database"}, "values": {"host_band_gap_eV": 4.15, "stable_charges": [1, 0, -1], "further_charges_may_be_stable": true, "transition_levels": [{"charges": "+1/0", "above_valence_band_eV": 2.51, "below_conduction_band_eV": 1.63}, {"charges": "0/-1", "above_valence_band_eV": 3.06, "below_conduction_band_eV": 1.08}], "capture_of_a_carrier": {"charge_before": 0, "captures": "hole", "zero_phonon_line_eV": 2.51, "relaxation_energy_eV": 1.25, "mean_phonon_energy_meV": 62, "huang_rhys_factor": 20.1, "classical_barrier_to_nonradiative_capture_eV": 0.32, "emission_peak_if_radiative_eV": 1.26, "emission_width_at_300_K_eV": 0.72}}, "ground_state": {"method": "r²SCAN", "program": "our DFT code", "energy_above_hull_meV_per_atom": 0, "magnetic_order": "none"}, "notes_on_the_results": {"notes": ["VASP then relaxed the perfect cell and five of the defect's structures in DD-RSH-CAM, on the same lattice. The perfect cell's atoms moved by up to 0.01 Å, which gained 0.01 eV, and the defect's structures were given the same moves beforehand. The valence-band top is the perfect cell's highest level, moved by r²SCAN's step from its k-point to the true top. The gap of 4.15 eV is DD-RSH-CAM's by our DFT code on r²SCAN's structure, plus the 0.01 eV by which relaxing widened it at the cell's k-point. These values leave out spin–orbit coupling, which hardly changes the ground state's gap. DD-RSH-CAM's share of exact exchange falls from 100% at short range to 24% at long range, which is the inverse of the crystal's electronic permittivity, and is half way between at 0.3 Å.", "With r²SCAN, VASP also relaxed the states that are stable or nearly so in a larger supercell, of 144 atoms whose images lie 13.5 Å apart, and corrected them likewise. That changed their energies by +0.05 eV at +1 and −0.01 eV at 0. DD-RSH-CAM wasn't run in that cell, and its energies at those charges are given the same changes.", "As the Fermi level rises through the gap, the defect's charge goes from +1 to 0, then −1. (+1/0) lies 2.51 eV above the valence-band top and 1.63 eV below the conduction-band bottom. (0/−1) lies 3.06 eV above the valence-band top and 1.08 eV below the conduction-band bottom.", "Counting from the valence-band top, the study from r²SCAN's energies, in HSE06's gap of 2.8 eV, has (+1/0) at 1.44 eV. That puts (+1/0) 1.40 eV below HSE06's conduction-band bottom. That study's energy at a charge of 0 isn't plain r²SCAN's, whose self-interaction tends to spread a carrier. The trapped electron's energy is taken from its orbital, as calculated in the same structure without that carrier. Not all of that study's levels are settled.", "At a charge of −1, with two unpaired electrons and 50% of the atoms' spin on one Au, it has 6 O at 2.15 Å, where Sn had 6 O at 2.06 Å. At a charge of 0, with one unpaired electron and 84% of the atoms' spin on one Au and two O, it has 6 O at 2.01 to 2.20 Å, where Sn had 6 O at 2.06 Å. At a charge of +1, it has 6 O at 2.00 Å, where Sn had 6 O at 2.06 Å.", "The defect's own relaxation in DD-RSH-CAM gained 0.01 eV at +1, 0.02 eV at 0, 0.01 eV at −1 and 0.07 eV at −2. With self-interaction taken out, the study in r²SCAN traps an electron 1.40 eV from the conduction-band bottom, at a charge of 0. Methods can differ by half an eV or more on such a carrier, even on one structure.", "At a charge of 0 the defect can capture a hole from the valence-band top, which frees 2.51 eV. The atoms then move, by 1.7 amu^½ Å in mass-weighted distance, and give 1.25 eV to phonons, so the emission peaks at 1.26 eV. Of that relaxation, 0.33 eV is the correction for the cell's size, mostly for the ions' polarisation beyond it. The motion and its forces are only those within the cell. By the forces that set off that motion, the phonons' mean energy is 62 meV, and so the Huang–Rhys factor is 20. That makes the band 0.66 eV wide at half its height in the cold, and 0.72 eV at 300 K. The two states' parabolas cross 0.32 eV up, which is the classical barrier to capture without light. Any error in DD-RSH-CAM's gap passes into these energies. Stiff modes rule the phonons' mean energy, so the Huang–Rhys factor is a lower bound. This isn't the light of a transition within Au's own d or f shells, which wasn't calculated. This hybrid's light wasn't checked against measurement.", "No starting structure put a second electron into the first one's distortion, so a state with two may lie lower than any here, which would deepen its level or add one.", "The functionals r²SCAN, HSE06 and DD-RSH-CAM agree that this defect can turn positive (a donor level), but not on whether it can also turn negative (an acceptor level): in r²SCAN it is stable at a charge of +1 and 0; in HSE06 and DD-RSH-CAM at +1, 0 and −1. A level counts here however deep it is, and needn't dope the crystal. Further charges may be stable in each. Of the levels that can be compared, (0/−1) differs most: HSE06 and DD-RSH-CAM put it 88% and 74% of the way up their gaps, and differ by 14% of the gap. Levels that aren't settled in r²SCAN are left out of this comparison, and the functionals may differ more on those. These results aren't independent: each hybrid starts from r²SCAN's structures and spins and tries no other charge, and r²SCAN takes HSE06's band edges.", "Across a series of dopants on Sn's site in this crystal, r²SCAN, HSE06 and DD-RSH-CAM only partly agree on the trend of the levels that all three give as values. Among 12 dopants, 15 pairs of those levels have the same charges and lie at least 5% of the gap apart in some functional, and all three put 10 of these pairs in the same order. That leaves out any level that one of them doesn't settle, on which they may agree less. On whether a dopant can turn positive, negative, both or neither anywhere in the gap, they agree for 8 of the 12 whose stable charges all three give."]}, "run_times": {"this_property": ["Our DFT code, r²SCAN DFPT permittivity and Born charges with their ground state (6 atoms, 192 k-points, further k-points of its own for the field's response): 23 s on 4 vCPUs (Intel Xeon 6975P-C).", "Our DFT code, RPA@r²SCAN dielectric matrix at one q-point with its ground state (6 atoms, 8 k-points, 651 empty bands, 150 eV screening cutoff): 4 s on 4 vCPUs (AMD EPYC).", "Our DFT code, DD-RSH-CAM single point (6 atoms, 175 k-points): 8 s on 16 vCPUs (AMD EPYC).", "Our DFT code, r²SCAN single point (6 atoms, 175 k-points): 2 s on 4 vCPUs (AMD EPYC).", "Our DFT code, HSE06 single point (6 atoms, 175 k-points): 9 s on 16 vCPUs (AMD EPYC).", "Our DFT code, r²SCAN single point with band energies (6 atoms, 250 k-points, bands at 4 k-points): 5 s on 4 vCPUs (AMD EPYC).", "Our DFT code, r²SCAN DFPT Γ-point phonons, permittivity and Born charges with their ground state (6 atoms, 192 k-points, further k-points of its own for the field's response): 4 s on one H100 GPU.", "pydefect, finite-size charge corrections, 35 runs: 2 to 5 s each on 4 vCPUs, summing to 96 s.", "Its runs, timed or not, include those on the perfect crystal, and the semilocal search for the defect's structures."]}}